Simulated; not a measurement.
{"material": "amorphous SiO₂/largely crystalline HfO₂ with an oxide layer of Ce, at 10.9×10¹⁴ cations/cm²", "family": "thinner and thicker dipole layers between amorphous silica and largely crystalline hafnia", "design": {"dopant": "Ce", "codopant": null, "share": 50, "cations": 12}, "added_cations_1e14_per_cm2": {"Ce": 10.88}, "method": "Learned potentials made this structure. NEP89 quenched the two films, and PET-MAD relaxed them, and then, with every mass set to 25 u, melted the middle of the stack at 5000 K, held it at 3200 K for 4.5 ps, cooled it to 1400 K in 9 ps and then to 100 K, and relaxed it. r²SCAN at 500 eV (PAW, Γ point, dipole correction) then relaxed it for up to 12 steps, towards 0.12 eV/Å. Atoms tagged 0 stayed where the potentials put them, and those tagged 2 moved as one body. The undoped stacks' and crystalline oxides' values were calculated beforehand in the DFT code, with the same PAW files. A threshold shift is the vacuum step of a blank, which is the same stack with a layer of HfO₂, less this stack's. The blank's layer has as many cations as this one. What HSE06 adds to the blank is taken from a blank with eight. No cell was tested for whether bonds still join the silica to the hafnia.", "check_against_measurements": "At this dose the method failed its check. With La, Al and Y, mean shifts from the blank were 0.37 V off, where predicting no shift gives 0.29, though the three came out in the measured order. From the stack with no layer, which wasn't the check's zero, they were 0.20 V off. The measured values were interpolated or scaled from other doses, and the other elements and quantities are unchecked at this one. No measured shift was compared for Ce.", "limits": "There is no silicon channel, gate metal or fixed charge, and the layer was put at the interface by hand. The potentials have no explicit long-range electrostatics. PET-MAD's energies favour large dipoles more than r²SCAN's do, so it probably exaggerates differences between layers. The slab's free faces can set its gap. The melt's height is fixed by an assumed volume for each oxide, which the added thickness mostly repeats.", "note": "This is one small glass. Its step scatters from glass to glass by 0.6 to 1.2 V, depending on the layer, so only the mean of many is a prediction. A state's shares are as the DFT code divides it among the atoms, and another division would give other shares.", "zero_of_the_shifts": "The blank only adds HfO₂ to HfO₂, which should shift nothing, yet its vacuum step lies 0.41 ± 0.05 V from that of the stack with no layer, for an unknown cause. So the zero of these shifts is unsure by about that much, and those from the blank were mostly more negative than the measured ones.", "threshold_shift_of_all_cells_V": {"mean": -0.742, "standard_error": 0.063, "cells": 125, "mean_from_the_stack_with_no_layer": -0.341}, "r2SCAN": {"vacuum_step_hafnia_less_silica_eV": -0.931, "slab_gap_eV": 1.353, "highest_filled_state_shares": {"O": 0.95, "Si": 0.0, "Hf": 0.04, "Ce": 0.01}, "lowest_empty_state_shares": {"O": 0.03, "Si": 0.0, "Hf": 0.0, "Ce": 0.96}, "threshold_shift_V": -0.618, "largest_force_left_eV_per_angstrom": 0.236, "dopants": {"Ce": {"effective_coordination_number": 5.28, "oxygen_bond_angstrom": 2.242, "share_of_its_oxygens_on_Si": 0.39, "share_of_its_oxygens_on_Hf": 0.55}}, "Si_O_Si_bridges": 38, "oxygens_on_one_Si": 20, "O_O_bonds": 0}, "structure_from_the_learned_potentials": {"cell_angstrom": [10.5, 10.5, 31.0], "elements": "O Si O Si O O O Si O O Si Si O O Si Si O Si O Si O O O O O O Si O O Si Si O Si O O O O O O O O O Si O Si Si Si Si O O O O O O O O Si Si O O O O Si Si O O Si O O O O Si O O Hf O Hf O O O O O O O Hf Hf O Hf O O O O O O O O O O O Hf O Hf O O O Hf Hf O Hf O Hf O O O O Hf O O O O O Hf Hf Hf O Hf O Hf O O O O O Hf Hf O Hf Hf Hf O Hf O Hf O Ce O O O O Ce O O O Ce O O O Ce O O O Ce O Ce O O O Ce O Ce Ce O Ce Ce O O O O Ce O", "tags": "100110101110011100010110001110011100100000011001011110001000101100111110121121111111111222122111222222212111222122212121222111112221211222211122111111111111111111111111111111111111", "positions_angstrom": [[6.905, 8.859, 11.092], [8.084, 5.656, 6.574], [2.458, 1.23, 7.77], [0.553, 2.454, 13.136], [4.124, 6.375, 9.964], [4.621, 7.228, 5.479], [2.492, 3.033, 9.819], [8.967, 0.831, 7.158], [3.421, 0.797, 10.899], [3.669, 8.414, 11.652], [3.109, 2.354, 11.151], [7.81, 8.662, 6.776], [7.625, 8.585, 8.409], [8.187, 6.158, 15.173], [3.235, 6.888, 11.249], [7.992, 8.431, 9.99], [8.011, 5.58, 8.203], [2.859, 3.557, 5.741], [8.404, 7.239, 6.247], [5.994, 0.442, 15.274], [5.014, 1.647, 7.217], [8.495, 9.844, 18.127], [7.202, 3.623, 11.79], [6.356, 9.006, 6.144], [0.539, 3.223, 7.939], [4.599, 8.04, 7.943], [6.084, 2.539, 11.26], [9.231, 4.505, 10.315], [5.001, 1.718, 18.25], [5.016, 5.669, 5.893], [3.93, 6.607, 8.369], [9.269, 9.35, 10.416], [1.225, 7.387, 9.175], [8.303, 6.903, 10.37], [9.648, 1.973, 6.21], [4.716, 5.544, 7.471], [1.692, 7.142, 10.718], [10.43, 6.488, 8.927], [6.643, 5.344, 5.809], [5.637, 10.237, 8.732], [2.336, 6.854, 8.127], [2.965, 3.714, 7.353], [6.07, 1.26, 8.364], [6.414, 1.072, 11.851], [3.098, 0.922, 15.009], [10.417, 3.417, 6.42], [4.815, 8.59, 6.413], [1.008, 7.652, 15.479], [9.85, 0.458, 8.453], [2.005, 2.728, 12.302], [0.234, 6.315, 14.76], [9.723, 2.891, 12.283], [9.013, 8.049, 13.556], [3.967, 4.629, 5.146], [7.546, 1.38, 7.717], [0.984, 8.976, 9.018], [9.239, 6.496, 13.995], [3.644, 0.997, 6.628], [3.87, 9.921, 6.198], [9.304, 4.615, 6.189], [4.535, 3.053, 11.674], [1.226, 3.705, 5.438], [9.033, 5.829, 9.425], [8.78, 4.118, 11.824], [8.76, 9.914, 6.371], [3.258, 1.998, 5.382], [0.001, 10.11, 9.637], [3.199, 5.832, 12.434], [6.005, 2.315, 9.628], [9.004, 5.377, 12.817], [4.924, 10.294, 21.983], [2.073, 2.758, 8.305], [4.421, 0.24, 15.684], [3.107, 9.003, 24.032], [10.075, 6.142, 21.702], [1.464, 7.632, 22.171], [1.355, 7.889, 24.317], [6.58, 4.818, 19.944], [2.961, 7.418, 19.947], [4.78, 2.338, 22.1], [8.34, 2.114, 18.256], [4.774, 5.062, 21.737], [4.754, 7.584, 22.136], [8.325, 5.04, 21.798], [6.657, 0.902, 21.8], [6.484, 6.167, 18.231], [6.36, 1.968, 14.948], [10.106, 10.476, 25.42], [8.354, 4.074, 25.846], [4.853, 4.073, 25.854], [3.159, 10.026, 20.311], [8.357, 1.268, 25.795], [1.357, 9.328, 25.844], [6.558, 10.079, 20.049], [0.319, 0.873, 13.394], [1.503, 9.631, 18.412], [10.105, 9.004, 24.031], [8.354, 9.326, 25.846], [4.855, 6.516, 25.797], [3.107, 5.223, 25.422], [10.102, 1.226, 23.836], [3.107, 10.473, 25.423], [1.352, 6.517, 25.789], [6.608, 2.137, 20.191], [1.351, 1.269, 25.793], [1.304, 3.557, 20.592], [1.348, 8.94, 20.465], [8.322, 7.514, 22.092], [6.605, 10.474, 25.423], [3.108, 3.754, 24.031], [8.354, 2.638, 24.32], [7.337, 4.58, 17.368], [6.601, 3.754, 24.033], [3.107, 1.227, 23.84], [4.856, 9.324, 25.85], [3.132, 0.981, 21.782], [6.6, 6.477, 23.841], [2.209, 7.156, 16.466], [6.603, 9.005, 24.03], [1.353, 10.342, 21.991], [10.105, 6.476, 23.836], [8.354, 7.889, 24.32], [6.604, 5.222, 25.424], [6.88, 0.841, 18.409], [6.321, 7.353, 20.082], [2.748, 6.174, 18.181], [10.169, 10.051, 20.155], [10.056, 0.879, 21.76], [1.358, 4.075, 25.846], [3.106, 6.477, 23.839], [4.859, 1.267, 25.799], [8.847, 3.306, 15.241], [8.356, 6.515, 25.79], [3.042, 6.209, 21.7], [4.863, 8.871, 20.472], [10.106, 3.752, 24.031], [4.855, 7.886, 24.321], [1.357, 2.638, 24.319], [10.106, 5.223, 25.419], [1.333, 5.049, 22.034], [6.562, 6.092, 21.714], [8.231, 7.229, 18.234], [4.854, 2.636, 24.323], [6.604, 1.228, 23.839], [6.903, 4.077, 15.346], [8.336, 10.269, 21.896], [2.81, 4.858, 19.983], [6.646, 10.403, 16.645], [8.374, 2.297, 22.156], [7.914, 8.336, 16.318], [6.505, 9.883, 14.135], [1.433, 2.376, 22.239], [4.652, 9.182, 18.433], [10.373, 3.992, 16.431], [4.539, 5.432, 18.085], [0.436, 2.168, 17.265], [3.111, 0.357, 13.5], [3.392, 0.196, 18.032], [0.793, 0.359, 10.782], [8.953, 10.422, 15.193], [10.353, 7.468, 20.2], [8.47, 10.239, 13.3], [10.294, 2.2, 20.249], [1.726, 9.724, 12.475], [10.229, 4.776, 20.059], [0.874, 3.469, 14.363], [1.442, 4.799, 17.603], [8.464, 8.668, 20.068], [3.332, 2.517, 14.994], [3.161, 4.35, 13.987], [8.458, 3.465, 20.038], [1.987, 0.399, 16.054], [4.732, 3.512, 19.982], [10.426, 0.166, 17.186], [1.518, 8.481, 14.161], [6.179, 7.345, 16.65], [5.0, 4.816, 14.627], [10.361, 8.443, 16.326], [5.132, 9.952, 10.856], [2.876, 2.179, 20.07]]}, "structure_after_r2SCAN": {"cell_angstrom": [10.5, 10.5, 31.0], "elements": "O Si O Si O O O Si O O Si Si O O Si Si O Si O Si O O O O O O Si O O Si Si O Si O O O O O O O O O Si O Si Si Si Si O O O O O O O O Si Si O O O O Si Si O O Si O O O O Si O O Hf O Hf O O O O O O O Hf Hf O Hf O O O O O O O O O O O Hf O Hf O O O Hf Hf O Hf O Hf O O O O Hf O O O O O Hf Hf Hf O Hf O Hf O O O O O Hf Hf O Hf Hf Hf O Hf O Hf O Ce O O O O Ce O O O Ce O O O Ce O O O Ce O Ce O O O Ce O Ce Ce O Ce Ce O O O O Ce O", "tags": "100110101110011100010110001110011100100000011001011110001000101100111110121121111111111222122111222222212111222122212121222111112221211222211122111111111111111111111111111111111111", "positions_angstrom": [[6.934, 8.861, 11.059], [8.084, 5.656, 6.574], [2.458, 1.23, 7.77], [0.387, 2.195, 12.904], [4.094, 6.357, 9.974], [4.621, 7.228, 5.479], [2.496, 3.006, 9.819], [8.967, 0.831, 7.158], [3.471, 0.745, 10.847], [3.635, 8.293, 11.747], [3.074, 2.284, 11.15], [7.81, 8.662, 6.776], [7.625, 8.585, 8.409], [8.412, 5.82, 14.928], [3.195, 6.765, 11.303], [8.024, 8.409, 9.975], [8.011, 5.58, 8.203], [2.859, 3.557, 5.741], [8.404, 7.239, 6.247], [5.656, -0.036, 14.967], [5.014, 1.647, 7.217], [8.136, 9.195, 17.823], [7.154, 3.595, 11.749], [6.356, 9.006, 6.144], [0.539, 3.223, 7.939], [4.599, 8.04, 7.943], [6.031, 2.505, 11.19], [9.171, 4.401, 10.147], [4.567, 0.766, 17.973], [5.016, 5.669, 5.893], [3.93, 6.607, 8.369], [9.307, 9.331, 10.419], [1.224, 7.382, 9.169], [8.328, 6.88, 10.368], [9.648, 1.973, 6.21], [4.716, 5.544, 7.471], [1.668, 7.146, 10.726], [10.43, 6.488, 8.927], [6.643, 5.344, 5.809], [5.637, 10.237, 8.732], [2.336, 6.854, 8.127], [2.965, 3.714, 7.353], [6.07, 1.26, 8.364], [6.406, 1.037, 11.754], [2.754, 0.755, 14.914], [10.417, 3.417, 6.42], [4.815, 8.59, 6.413], [0.926, 7.46, 15.389], [9.85, 0.458, 8.453], [1.891, 2.585, 12.245], [0.409, 6.137, 14.447], [9.647, 2.654, 11.951], [9.107, 7.864, 13.311], [3.967, 4.629, 5.146], [7.546, 1.38, 7.717], [0.984, 8.976, 9.018], [9.388, 6.319, 13.726], [3.644, 0.997, 6.628], [3.87, 9.921, 6.198], [9.304, 4.615, 6.189], [4.502, 2.974, 11.647], [1.226, 3.705, 5.438], [9.038, 5.808, 9.404], [8.77, 3.961, 11.646], [8.76, 9.914, 6.371], [3.258, 1.998, 5.382], [0.015, 10.124, 9.621], [3.049, 5.671, 12.44], [6.004, 2.364, 9.57], [9.207, 5.205, 12.563], [4.613, 9.434, 21.659], [2.073, 2.758, 8.305], [4.053, -0.198, 15.271], [2.811, 8.131, 23.647], [9.8, 5.353, 21.304], [1.163, 6.8, 21.797], [1.059, 7.017, 23.932], [6.329, 4.005, 19.498], [2.675, 6.658, 19.652], [4.529, 1.482, 21.723], [8.017, 1.268, 17.863], [4.44, 4.21, 21.227], [4.467, 6.702, 21.772], [8.056, 4.215, 21.377], [6.312, 0.098, 21.409], [6.358, 5.467, 17.856], [6.084, 1.508, 14.876], [9.81, 9.604, 25.035], [8.058, 3.201, 25.461], [4.557, 3.201, 25.468], [2.94, 9.249, 19.852], [8.061, 0.395, 25.41], [1.062, 8.455, 25.459], [6.165, 9.272, 19.672], [-0.004, 0.65, 13.239], [1.143, 9.158, 18.123], [9.809, 8.131, 23.646], [8.058, 8.453, 25.461], [4.559, 5.644, 25.411], [2.811, 4.351, 25.037], [9.806, 0.354, 23.45], [2.811, 9.6, 25.038], [1.056, 5.645, 25.404], [6.311, 1.356, 19.791], [1.055, 0.397, 25.407], [1.012, 2.76, 20.187], [1.06, 8.187, 20.087], [8.04, 6.67, 21.727], [6.31, 9.602, 25.037], [2.812, 2.881, 23.646], [8.058, 1.766, 23.935], [7.427, 4.0, 16.967], [6.305, 2.882, 23.648], [2.811, 0.354, 23.455], [4.56, 8.452, 25.464], [2.87, 0.16, 21.381], [6.304, 5.605, 23.455], [2.129, 7.08, 16.436], [6.307, 8.133, 23.645], [1.089, 9.526, 21.587], [9.809, 5.603, 23.451], [8.058, 7.017, 23.935], [6.308, 4.35, 25.039], [6.498, 0.05, 18.076], [6.093, 6.532, 19.756], [2.689, 5.512, 17.804], [9.852, 9.291, 19.797], [9.767, 0.112, 21.372], [1.062, 3.203, 25.461], [2.811, 5.604, 23.453], [4.563, 0.395, 25.413], [8.513, 2.995, 14.67], [8.061, 5.642, 25.405], [2.728, 5.383, 21.325], [4.549, 7.995, 20.151], [9.81, 2.879, 23.646], [4.559, 7.014, 23.936], [1.061, 1.765, 23.934], [9.81, 4.351, 25.034], [1.059, 4.212, 21.632], [6.279, 5.225, 21.323], [8.033, 6.599, 17.931], [4.558, 1.764, 23.938], [6.308, 0.356, 23.453], [6.603, 3.674, 14.922], [8.014, 9.482, 21.505], [2.419, 4.113, 19.398], [6.16, 9.655, 16.286], [8.107, 1.492, 21.734], [7.776, 7.794, 16.031], [6.19, 9.614, 13.681], [1.058, 1.538, 21.843], [4.373, 7.902, 18.066], [9.893, 3.822, 16.091], [4.419, 4.677, 17.678], [-0.153, 2.074, 17.026], [2.619, 0.317, 13.354], [3.181, -1.06, 17.406], [0.826, 0.359, 10.76], [8.609, 10.067, 15.095], [10.078, 6.717, 19.844], [8.288, 10.107, 13.167], [10.043, 1.364, 19.754], [1.507, 9.434, 12.383], [9.954, 4.009, 19.616], [0.552, 3.199, 14.181], [1.601, 4.464, 16.511], [8.148, 7.917, 19.774], [3.089, 2.314, 14.958], [2.674, 4.278, 14.225], [8.169, 2.694, 19.626], [1.698, 0.216, 16.015], [4.431, 2.677, 19.496], [10.013, -0.061, 17.273], [1.519, 8.428, 14.212], [6.123, 6.521, 16.19], [4.679, 4.488, 14.58], [10.118, 8.055, 16.125], [5.076, 9.858, 10.866], [2.61, 1.49, 19.804]]}, "run_times": ["melt and quench of 2 cells with the learned potential PET-MAD, 64 runs (180 atoms): 2,544 to 5,465 s each on 4 vCPUs (AMD EPYC, Intel Xeon).", "r²SCAN relaxation, 127 runs (180 atoms): 558 to 12,392 s each on 16 vCPUs (AMD EPYC, Intel Xeon).", "HSE06 single point, 4 runs (180 atoms): 775 to 987 s each on 16 vCPUs (AMD EPYC, Intel Xeon)."]}